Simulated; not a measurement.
{"formula": "BaAgGa2Si", "space_group": "Imm2", "property": "plasma frequency and Fermi velocity", "method": {"name": "r²SCAN", "program": "The DFT code and BoltzTraP2 26.3.1", "known_error": "In our tests on 28 metals, its plasma frequencies missed the measured ones by 13% in the median and were mostly too high, most of all in the magnets Fe and FeSn, at 1.7 and 2.6 times the measured."}, "notes": ["BoltzTraP2 interpolated the bands from 787 irreducible k-points. The sums over the Fermi surface are at 300 K, without spin–orbit coupling. The plasma frequency is Drude's, unscreened. All electrons are taken to have one mean free path λ, which isn't calculated. Correlations that make electrons heavier are left out."], "values": {"plasma_frequency_eV": 4.07, "rms_fermi_velocity_1e5_m_per_s": 6.98, "resistivity_times_mean_free_path_1e-16_ohm_m2": 21.5, "lowest_plasma_frequency_eV": 3.29, "highest_plasma_frequency_eV": 4.68, "resistivity_times_mean_free_path_along_best_axis_1e-16_ohm_m2": 16.3, "resistivity_times_mean_free_path_along_worst_axis_1e-16_ohm_m2": 29.3}, "structure": {"cell": {"a": 4.446, "b": 4.581, "c": 10.82}, "sites": [["Ba", "2a", 0, 0, 0], ["Ag", "2b", 0, 0.5, 0.2544], ["Ga", "2a", 0, 0, 0.6159], ["Ga", "2b", 0, 0.5, 0.7475], ["Si", "2a", 0, 0, 0.3794]], "relaxed_in": "r²SCAN", "starting_structure": "a calculated one from the Alexandria database"}, "ground_state": {"method": "r²SCAN", "program": "dft", "energy_above_hull_meV_per_atom": 45, "magnetic_order": "none"}, "notes_on_the_results": {"notes": ["The plasma frequency is 4.68 eV along a, 4.13 along b and 3.29 along c, with a root mean square of 4.07. On their own k-mesh, these sums have 0.29 states per eV and atom at the Fermi level.", "The resistivity times λ is 16.3 × 10⁻¹⁶ Ω m² along a, 22.5 along b and 29.3 along c, with a harmonic mean of 21.5."]}, "run_times": {"this_property": ["r²SCAN single point with band energies, 4 runs (5 atoms, 432 k-points): from 24 s (bands at 132 k-points) to 37 s (bands at 320 k-points) on 4 vCPUs (AMD EPYC), summing to 2.1 min.", "r²SCAN single point with band energies (5 atoms, 432 k-points, bands at 787 k-points): 12 s on 16 vCPUs (AMD EPYC).", "BoltzTraP2, band interpolation and Boltzmann transport, 3 runs (5 atoms, 4 bands): from 6 s (132 irreducible k-points) to 7 s (787 irreducible k-points) on 4 vCPUs (Intel Xeon), summing to 20 s.", "Together these used 13 vCPU-minutes."]}}